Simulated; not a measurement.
{"formula": "AuZrTe2", "space_group": "Amm2", "property": "orbital make-up of the electronic states", "method": {"name": "r²SCAN+rVV10, with Löwdin's projections of the states", "program": "our DFT code", "known_error": "In our tests on 61 crystals, our DFT code and VASP agreed within 0.05 eV on a centre and 1 point on a share nine times in ten, but another choice of orbitals often changes a share by 10 to 60% of itself, and typically moves a centre by 0.1 eV, or by 0.3 for an early metal's d and 0.7 for a metal's p."}, "notes": ["Our DFT code projects the states on free atoms' orbitals, made orthogonal by Löwdin's method, and our own script averages over energy, so counts and shares are approximate.", "A shell's centre is the mean energy of the middle 80% of its filled states, over all its element's atoms, and its marks are the means around their 10% and 90% points. Its count includes its share of the bonds, so a formally empty shell has one too.", "Energies are from the Fermi level, and states are counted down to −12 eV, or −17 for Zr 4d, Te 5s and Te 5p. A shell may have gaps between its marks, so its centre is a mean and needn't be a level. Weight in a distant band can pull a mark far out, and the centre too.", "Densities of states are of both spins, and are converged to about 5%, except beside narrow peaks and in dips. Those at the Fermi level are averaged over about 0.1 eV, so beside a steep edge they take in its tail.", "The rest of the states lies in shells that aren't named, such as most elements' outer s, or in no orbital, as between the atoms. Most metals' empty p shells aren't projected on, so their neighbours' counts and shares take in part of that weight.", "These states are calculated without spin–orbit coupling, which would split Au 5d and Te 5p."], "structure": {"cell": {"a": 4.083, "b": 3.96, "c": 12.057}, "sites": [["Au", "2a", 0, 0, 0], ["Zr", "2b", 0.5, 0, 0.1693], ["Te", "2a", 0, 0, 0.76], ["Te", "2b", 0.5, 0, 0.4848]], "relaxed_in": "r²SCAN+rVV10", "starting_structure": "a calculated one from the Alexandria database"}, "values": {"filled_shells": {"Au 5d": {"electrons_per_atom": 9.5, "centre_eV": -5.13, "lower_mark_eV": -6.3, "upper_mark_eV": -3.2}, "Zr 4d": {"electrons_per_atom": 3.0, "centre_eV": -3.09, "lower_mark_eV": -7.6, "upper_mark_eV": -0.8}, "Te 5s": {"electrons_per_atom": 1.8, "centre_eV": -12.23, "lower_mark_eV": -13.0, "upper_mark_eV": -8.1}, "Te 5p": {"electrons_per_atom": 4.4, "centre_eV": -3.84, "lower_mark_eV": -6.5, "upper_mark_eV": -1.5}}, "states_at_the_fermi_level_per_eV_per_atom": 0.31, "mean_states_per_eV_per_atom_in_ranges_from_the_fermi_level": {"−1.5 to 0 eV": 0.32, "−0.3 to 0 eV": 0.26, "0 to 0.3 eV": 0.4, "0 to 1.5 eV": 0.63}, "shares_at_the_fermi_level_percent": {"Zr 4d": 51, "Te 5p": 27, "Au 5d": 9, "Te 5s": 2, "the rest": 10}, "states_at_the_fermi_level_per_eV_per_atom_of_its_element": {"Au 5d": 0.12, "Zr 4d": 0.63, "Te 5s": 0.011, "Te 5p": 0.17}}, "ground_state": {"method": "r²SCAN+rVV10", "program": "our DFT code", "energy_above_hull_meV_per_atom": 88, "magnetic_order": "none"}, "notes_on_the_results": {"notes": ["Within 1.5 eV of the Fermi level the density of states, per eV and atom and averaged over about 0.1 eV, is highest (1.08) at +0.95 eV. Within 1.5 eV of the Fermi level it is lowest (0.22) at −0.35 eV."]}, "run_times": {"this_property": ["Our DFT code, r²SCAN+rVV10 single point with density of states (4 atoms, 900 k-points, 5,184-point k-mesh for the density of states): 25 s on 16 vCPUs (AMD EPYC)."]}}